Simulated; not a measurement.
{"formula": "SrPaF6", "space_group": "Fm-3m", "property": "Bader charges", "method": {"name": "r²SCAN, with Bader's analysis of the density", "program": "our DFT code", "known_error": "In our tests on over 100 crystals, our DFT code's and VASP's mean charges of an element differed by 0.01 e in the median, and by about 0.3 e at most, in perchlorates, where our DFT code's match a calculation with all the electrons."}, "notes": ["A Bader charge is not an oxidation state: in a salt it's usually smaller, and in an alloy it also counts how the atoms share the space.", "Our own script averages the atoms' charges, and gives any maximum of the density on a bond between two like atoms of a non-metal or metalloid to those atoms.", "The values leave out spin–orbit coupling.", "The remaining notes are on the crystal's structure and ground state.", "Few compounds of Pa have been made, so a missing competing phase is likelier than usual.", "A partly filled 5f shell has several states in r²SCAN, and a calculation can end in one that is up to 0.1 eV per atom above the lowest, with another gap and another ranking of the magnetic orders.", "r²SCAN puts the filled 5f levels of protactinium too high and the empty ones too low, so the real gap may be much wider than r²SCAN's, as it was by 1.5 to 2 eV in our tests of three dioxides.", "With spin–orbit coupling a gap in r²SCAN is usually too narrow, so it needn't be nearer the real one than the gap without.", "r²SCAN can choose the wrong magnetic order, or give one to a crystal that really has none."], "caution": "The crystal's structure or ground state is in some doubt; see the notes after the results.", "structure": {"cell": {"a": 9.239}, "sites": [["Sr", "4a", 0, 0, 0], ["Pa", "4b", 0.5, 0.5, 0.5], ["F", "24e", 0.2616, 0, 0]], "relaxed_in": "r²SCAN", "starting_structure": "a calculated one from the Alexandria database"}, "values": {"mean_charges_e": {"Sr": 1.76, "Pa": 2.92, "F": -0.78}, "mean_basin_volumes_Å3": {"Sr": 17.9, "Pa": 18.4, "F": 18.8}}, "ground_state": {"method": "r²SCAN", "program": "our DFT code", "energy_above_hull_meV_per_atom": 73, "magnetic_order": "ferromagnetic", "kind_of_order_is_decided_in_this_method": false}, "notes_on_the_results": {"notes": ["The basins leave out 24% of the cell, where the density is under 0.001 electrons per bohr³.", "The remaining notes are on the crystal's structure and ground state.", "The ground state's moments on protactinium are the spins alone, without the orbital moments that spin–orbit coupling brings. The real moments on protactinium, and their order, may be quite different, or they may vanish.", "The magnetic order is undecided, since the lowest states are too close to rank with confidence."]}, "run_times": {"this_property": ["Our DFT code, r²SCAN single point with Bader charges (8 atoms, 6×6×6 k-mesh, spin-polarised): 26 s on 4 vCPUs (Intel Xeon)."]}}